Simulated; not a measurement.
{"series": "Ru(cyclo[CCHCHCHCHCH])* → Ru* + cyclo[CCHCHCHCHCH]*, on the clean faces of conductors", "what_changes": "the face", "about": "These values are gathered from the members' own records, and the series may have further members that aren't given here. A pair of members is compared in the methods that have both. The methods disagree on it if two put it in opposite orders, each by more than any stated margin, and it's otherwise too close to tell if one is within that margin. Signs are counted likewise. A percentage is null where the mean size is within the margin. Agreement between methods doesn't show that they're right.", "quantities": [{"quantity": "the reaction's energy, in eV", "methods_and_checks": ["Plane-wave PAW DFT. rev-vdW-DF2 made the structures and vibrations, from starts that learned potentials proposed, and r²SCAN+rVV10, optB88-vdW and RPBE are single points on those structures. optB88-vdW is close kin to rev-vdW-DF2, so their agreement shows little, and RPBE has no dispersion, so it binds large fragments too weakly. A star marks what is adsorbed. Each fragment is alone in its cell on a clean face, where a film that grows is crowded and rough. Energies are electronic, with no zero-point energy unless they say so. Against 9 binding energies of H, O and small molecules on Ru, Rh and Ir, derived from measurements, the mean absolute error was 0.33 eV (29% of the mean size) in rev-vdW-DF2, 0.49 (43%) in r²SCAN+rVV10, 0.33 (29%) in optB88-vdW and 0.29 (25%) in RPBE. In rev-vdW-DF2, all of them were too strong. RPBE's error is mostly that of NH₃ and two alkanes, which it binds too weakly or not at all. In rev-vdW-DF2, 7 differences between them of over 0.2 eV (0.61 on average) were 25% off, and 100% had the right sign. So rev-vdW-DF2 missed our pass mark (0.2 eV and 25%, with differences under 50% off and 85% right in sign). Trends between faces are barely tested. No measured case had a halogen, a precursor or a large ligand, or was on Mo or a compound. In all 26 whole reactions that were checked against tabulated enthalpies (of metal halides, carbonyls and RuO₄), all four methods put the way from the gaseous precursor to the film too far uphill, by a mean 1.6 to 1.9 eV a molecule (47% to 57% of the mean size). Their spread doesn't show this error, and how it's shared among the steps is unknown."], "members": [{"member": "CsCl-type RuSi(110)", "rev-vdW-DF2": 0.67, "r²SCAN+rVV10": 0.53, "optB88-vdW": 0.53, "RPBE": 0.76}, {"member": "Ru(0001)", "note": "Ru(cyclo[CCHCHCHCHCH])* has a ring that lies on the slab, and holds its Ru by only one carbon, so it's well on the way to splitting.", "rev-vdW-DF2": 0.09, "r²SCAN+rVV10": 0.1, "optB88-vdW": 0.1, "RPBE": 0.09}, {"member": "Ru(10-11)", "note": "Ru(cyclo[CCHCHCHCHCH])* has a ring that lies on the slab, and holds its Ru by only one carbon, so it's well on the way to splitting.", "rev-vdW-DF2": -0.15, "r²SCAN+rVV10": -0.13, "optB88-vdW": -0.1, "RPBE": -0.1}, {"member": "Ru(10-15)", "note": "Ru(cyclo[CCHCHCHCHCH])* has a ring that lies on the slab, and holds its Ru by only one carbon, so it's well on the way to splitting.", "rev-vdW-DF2": -0.08, "r²SCAN+rVV10": -0.12, "optB88-vdW": -0.04, "RPBE": 0.08}, {"member": "RuAl(100)", "rev-vdW-DF2": 0.84, "r²SCAN+rVV10": 1.09, "optB88-vdW": 0.59}, {"member": "RuAl(110)", "note": "Ru(cyclo[CCHCHCHCHCH])* has a ring that lies on the slab, and holds its Ru by only one carbon, so it's well on the way to splitting.", "rev-vdW-DF2": 0.99, "r²SCAN+rVV10": 1.04, "optB88-vdW": 1.03, "RPBE": 1.12}]}, {"quantity": "the barrier, as the rise from the reactants to the highest of them, the top and the products, in eV", "methods_and_checks": ["Plane-wave PAW DFT. rev-vdW-DF2 made the structures and vibrations, from starts that learned potentials proposed, and r²SCAN+rVV10, optB88-vdW and RPBE are single points on those structures. optB88-vdW is close kin to rev-vdW-DF2, so their agreement shows little, and RPBE has no dispersion, so it binds large fragments too weakly. A star marks what is adsorbed. Each fragment is alone in its cell on a clean face, where a film that grows is crowded and rough. Energies are electronic, with no zero-point energy unless they say so. Against 15 barriers of small molecules on Ru, Rh, Ir and NiAl, derived from measurements (three are those of functionals that match molecular beams, one of them RPBE), the mean absolute error was 0.41 eV (46% of the mean size) in rev-vdW-DF2, 0.50 (55%) in r²SCAN+rVV10, 0.35 (39%) in optB88-vdW and 0.16 (18%) in RPBE. On average rev-vdW-DF2 put the 7 from the gas 0.56 eV (77%) too low, the 5 splittings on the surface 0.29 eV (31%) too low and the 3 recombinations 0.28 eV (22%) too high. In rev-vdW-DF2, 29 differences between them of over 0.2 eV (0.87 on average) were 58% off, and 86% had the right sign. So rev-vdW-DF2 missed our pass mark (0.2 eV and 25%, with differences under 50% off and 85% right in sign). RPBE met it. Trends between faces are barely tested. No measured case had a halogen, a precursor or a large ligand, or was on Mo or a silicide. In all 26 whole reactions that were checked against tabulated enthalpies (of metal halides, carbonyls and RuO₄), all four methods put the way from the gaseous precursor to the film too far uphill, by a mean 1.6 to 1.9 eV a molecule (47% to 57% of the mean size). Their spread doesn't show this error, and how it's shared among the steps is unknown."], "members": [{"member": "CsCl-type RuSi(110)", "rev-vdW-DF2": 1.2, "r²SCAN+rVV10": 1.39, "optB88-vdW": 1.05, "RPBE": 1.4}, {"member": "Ru(0001)", "note": "Ru(cyclo[CCHCHCHCHCH])* has a ring that lies on the slab, and holds its Ru by only one carbon, so it's well on the way to splitting.", "rev-vdW-DF2": 0.36, "r²SCAN+rVV10": 0.43, "optB88-vdW": 0.36, "RPBE": 0.38}, {"member": "Ru(10-11)", "note": "Ru(cyclo[CCHCHCHCHCH])* has a ring that lies on the slab, and holds its Ru by only one carbon, so it's well on the way to splitting.", "rev-vdW-DF2": 0.48, "r²SCAN+rVV10": 0.56, "optB88-vdW": 0.51, "RPBE": 0.57}, {"member": "Ru(10-15)", "note": "On the lowest proposed path DFT found no saddle, and its products relaxed straight back to the reactants. The path may rise further, so the barrier is a lower bound for it. Ru(cyclo[CCHCHCHCHCH])* has a ring that lies on the slab, and holds its Ru by only one carbon, so it's well on the way to splitting.", "r²SCAN+rVV10": 0.36, "RPBE": 0.33}, {"member": "RuAl(100)", "note": "On the lowest proposed path DFT couldn't converge this step's saddle, so the barrier is only an estimate, which may be too high or too low.", "rev-vdW-DF2": 0.93, "r²SCAN+rVV10": 1.14, "optB88-vdW": 0.69, "RPBE": 0.6}, {"member": "RuAl(110)", "note": "Ru(cyclo[CCHCHCHCHCH])* has a ring that lies on the slab, and holds its Ru by only one carbon, so it's well on the way to splitting. On a rigid slab the saddle has no imaginary mode, so its lowest one is left out of the rates.", "rev-vdW-DF2": 1.39, "r²SCAN+rVV10": 1.41, "optB88-vdW": 1.44, "RPBE": 1.53}]}]}